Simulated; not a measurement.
{"formula": "Sr5Pu5O18", "space_group": "P-1", "property": "magnetic ground state among collinear orders", "method": {"name": "r²SCAN+U (U = 1 eV on Pu)", "program": "dft", "known_error": "Our tests don't give its error for the magnetic order of a compound of Np or Pu, and it can choose the wrong order, or give one to a crystal that really has none."}, "notes": ["The moments are spins alone, and a site's is that within a sphere whose radius is about 0.4 of its atom's shortest bond.", "A label such as Pu1 counts that element's sites, in the structure's order.", "The values with spin–orbit coupling rest on a further run, with no atom moved and the spins started along c. All the others leave it out. A small change in an actinide's spin doesn't show that the coupling matters little.", "The moments on plutonium are the spins alone, without the orbital moment, which opposes the spin and is usually as large or larger. The real moments on plutonium, and their order, may be quite different, or they may vanish."], "caution": "Some of these results are doubtful; see the notes after them.", "structure": {"cell": {"a": 6.966, "b": 7.618, "c": 8.625, "alpha": 99.83, "beta": 97.49, "gamma": 107.42}, "sites": [["Sr", "1a", 0, 0, 0], ["Sr", "2i", 0.199, 0.3969, 0.4207], ["Sr", "2i", 0.4032, 0.8059, 0.8061], ["Pu", "1c", 0, 0.5, 0], ["Pu", "2i", 0.2125, 0.9228, 0.4159], ["Pu", "2i", 0.3803, 0.3023, 0.8065], ["O", "2i", 0.0123, 0.7299, 0.167], ["O", "2i", 0.0177, 0.6688, 0.8497], ["O", "2i", 0.1365, 0.1514, 0.5871], ["O", "2i", 0.1748, 0.7169, 0.5335], ["O", "2i", 0.247, 0.109, 0.282], ["O", "2i", 0.3339, 0.103, 0.9317], ["O", "2i", 0.3334, 0.5589, 0.0027], ["O", "2i", 0.4564, 0.4986, 0.6828], ["O", "2i", 0.5043, 0.897, 0.3489]], "relaxed_in": "r²SCAN+U (U = 1 eV on Pu)", "starting_structure": "a guess, made by putting other elements into another crystal's structure, and relaxing or resizing it with learned potentials"}, "values": {"magnetic_order": "antiferromagnetic", "kind_of_order_is_decided_in_this_method": true, "net_moment_μB_per_formula_unit": 0.0, "site_moments_μB": {"Pu1": [2.02, -2.02], "Pu2": [2.71, -2.71], "Pu3": [2.71, -2.71], "O1": [0.08, -0.08], "O2": [0.11, -0.11], "O4": [0.13, -0.13], "O5": [0.15, -0.15], "O6": [0.13, -0.13], "O8": [0.14, -0.14]}, "with_spin_orbit": {"sizes_of_spin_moments_μB": {"Pu": {"from": 1.85, "to": 2.56}}}, "without_it_on_the_same_k_points": {"sizes_of_spin_moments_μB": {"Pu": {"from": 2.02, "to": 2.71}}}, "list_of_orders": [{"order": "the ground state's order (spins opposed in all of the Pu2–Pu2 pairs at 3.82 Å, all of the Pu1–Pu3 pairs at 3.84 Å, none of the Pu2–Pu2 pairs at 3.86 Å, none of the Pu1–Pu3 pairs at 4.13 Å, all of the Pu1–Pu2 pairs at 4.15 Å, all of the Pu2–Pu3 pairs at 4.23 Å, all at 6.47 Å and none at 6.49 Å)", "energy_meV_per_magnetic_atom": -1.5}, {"order": "spins opposed in all of the Pu2–Pu2 pairs at 3.82 Å, all of the Pu1–Pu3 pairs at 3.84 Å, none of the Pu2–Pu2 pairs at 3.86 Å, none of the Pu1–Pu3 pairs at 4.13 Å, all of the Pu1–Pu2 pairs at 4.15 Å, all of the Pu2–Pu3 pairs at 4.23 Å, none at 6.47 Å and all at 6.49 Å", "energy_meV_per_magnetic_atom": -1.5}, {"order": "parallel spins", "energy_meV_per_magnetic_atom": 0}]}, "ground_state": {"method": "r²SCAN+U", "program": "dft", "energy_above_hull_meV_per_atom": 0}, "notes_on_the_results": {"notes": ["By their coarse meshes of k-points, the list's energies can be several meV off.", "Spins are opposed in all of the Pu2–Pu2 pairs at 3.82 Å and in none of the Pu2–Pu3 pairs at 3.83 Å. The pairs that O bridges at over 140° are Pu–O–Pu at 4.15 Å (140°) and 4.23 Å (141°), all opposed.", "This is the lowest state found from 38 collinear starts. The list's distances and energies, per Pu, are from rougher runs with fewer k-points, on the structure relaxed from parallel spins. With the full k-points, and relaxed only where that promised a gain, this state lies 1.5 meV per Pu below parallel spins. Relaxing this order promised next to no gain, so its structure is the one to which the parallel start relaxed. The list leaves out further states, from +0.2 up.", "The electrons with a U may settle in several states, and this is the lowest that a search found in this cell."]}}